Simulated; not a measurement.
{"material": "amorphous B₀.₉Be₀.₁O₁.₄₅ on GaN", "family": "amorphous insulators on GaN and silicon carbide", "design": {"channel": "GaN", "host": "B", "guest": "Be", "share": 0.1, "nitrogen": 0}, "what": "one periodic stack of amorphous B₀.₉Be₀.₁O₁.₄₅ and GaN(0001), with two interfaces", "formula": "Be6Ga120B52H18N120O93", "method": "Quenched from the melt with the learned potential PET-MAD, and partly relaxed in r²SCAN with the channel's inner planes held. The barriers use this stack's line-up, HSE06 edges for the channel, and dielectric-dependent PBE0 edges for the vibrating glass. The channel is two mirrored halves, whose backs are capped with hydrogen and face each other across a gap.", "check_against_measurements": {"summary": "Barriers for holes were compared with 18 photoemission values from three groups, mostly of simple oxides on GaN. A change of insulator within one group's values was 0.63 eV off, against 1.03 eV for predicting no change, but among the metal oxides alone it was hardly better than predicting no change. Barriers for electrons failed the same check (1.6 eV off, no better than no change), and oxynitrides, the interface's own dipole and the other properties are unchecked.", "properties": {"barrier for holes": {"bar": "missed, with an error in a change of 0.63 eV, where 0.5 was allowed and predicting no change gives 1.03", "least_change_taken_as_resolved": "0.65 eV"}}, "failed": {"barrier for electrons": "an error in a change of 1.63 eV, against a bar of 0.50 and 1.60 for predicting no change"}}, "known_limit": "Against 12 measured cases on GaN and SiC, ten of this method's conduction edges were within about 0.8 eV, as often high as low. MgO's was about 3 eV too low, and that of an oxide of Al and Ti 1.5 eV too high. So a change in the barrier for electrons between insulators was no better than predicting none.", "caveats": ["By our own rule, a cell is partly crystallised if its cations' strongest Bragg peak is over half a perfect crystal's. Glassy ones have 0.15 to 0.4 of it, and some lie between.", "The hybrid's gaps of these glasses can miss those of real films by about 2 eV either way. Silica's is 9.9 eV against a measured 8.9 (Afanas'ev and Stesmans, 2000), and MgO's barriers on GaN are 2.3 eV for holes and 0.1 for electrons, against a measured 1.2 and 2.8 (Supardan and colleagues, 2019)."], "quench_ps": 13.8, "partly_crystallised": false, "strongest_bragg_peak_of_the_cations": 0.236, "barriers_ev": {"electrons": 4.936, "holes": 1.926}, "r2scan_gap_at_one_k_point_ev": 1.449, "largest_force_left_ev_angstrom": 0.231, "structure_from_learned_potential": {"lattice_angstrom": [[9.567, 5.524, 0.0], [-9.567, 5.524, 0.0], [0.0, 0.0, 48.781]], "sites_fractional": [["Ga", 0.0019, 0.5068, 0.5753], ["Ga", 0.1713, 0.8303, 0.5717], ["Ga", 0.9914, 0.9855, 0.5735], ["Ga", 0.1616, 0.3318, 0.5749], ["Ga", 0.3372, 0.6624, 0.5723], ["Ga", 0.3213, 0.153, 0.5764], ["Ga", 0.4926, 0.4937, 0.5765], ["Ga", 0.6647, 0.8309, 0.5713], ["Ga", 0.5041, 0.9994, 0.5747], ["Ga", 0.6672, 0.3399, 0.5764], ["Ga", 0.8341, 0.675, 0.5734], ["Ga", 0.835, 0.1683, 0.5756], ["N", 0.1726, 0.6656, 0.5609], ["N", 0.338, 0.9982, 0.5618], ["N", 0.1578, 0.16, 0.563], ["N", 0.3304, 0.4936, 0.5608], ["N", 0.5007, 0.8341, 0.5603], ["N", 0.4897, 0.3249, 0.5641], ["N", 0.6616, 0.6601, 0.5619], ["N", 0.8331, 0.0007, 0.5611], ["N", 0.6683, 0.1707, 0.5634], ["N", 0.8358, 0.5071, 0.5617], ["N", 0.0059, 0.8305, 0.5598], ["N", 0.997, 0.3373, 0.5624], ["Ga", 0.1671, 0.6657, 0.5212], ["Ga", 0.3348, 0.0007, 0.5216], ["Ga", 0.166, 0.1663, 0.5223], ["Ga", 0.3332, 0.4987, 0.5215], ["Ga", 0.4997, 0.8339, 0.5208], ["Ga", 0.4985, 0.3322, 0.523], ["Ga", 0.6655, 0.6646, 0.5215], ["Ga", 0.834, 0.0013, 0.5213], ["Ga", 0.6674, 0.1678, 0.5226], ["Ga", 0.8339, 0.5006, 0.522], ["Ga", 0.0004, 0.8329, 0.5205], ["Ga", 0.9997, 0.3341, 0.5222], ["N", 0.0, 0.5, 0.5088], ["N", 0.1667, 0.8333, 0.5088], ["N", 0.0, 0.0, 0.5088], ["N", 0.1667, 0.3333, 0.5088], ["N", 0.3333, 0.6667, 0.5088], ["N", 0.3333, 0.1667, 0.5088], ["N", 0.5, 0.5, 0.5088], ["N", 0.6667, 0.8333, 0.5088], ["N", 0.5, 0.0, 0.5088], ["N", 0.6667, 0.3333, 0.5088], ["N", 0.8333, 0.6667, 0.5088], ["N", 0.8333, 0.1667, 0.5088], ["Ga", 0.0, 0.5, 0.4687], ["Ga", 0.1667, 0.8333, 0.4687], ["Ga", 0.0, 0.0, 0.4687], ["Ga", 0.1667, 0.3333, 0.4687], ["Ga", 0.3333, 0.6667, 0.4687], ["Ga", 0.3333, 0.1667, 0.4687], ["Ga", 0.5, 0.5, 0.4687], ["Ga", 0.6667, 0.8333, 0.4687], ["Ga", 0.5, 0.0, 0.4687], ["Ga", 0.6667, 0.3333, 0.4687], ["Ga", 0.8333, 0.6667, 0.4687], ["Ga", 0.8333, 0.1667, 0.4687], ["N", 0.1667, 0.6667, 0.4556], ["N", 0.3333, 1.0, 0.4556], ["N", 0.1667, 0.1667, 0.4556], ["N", 0.3333, 0.5, 0.4556], ["N", 0.5, 0.8333, 0.4556], ["N", 0.5, 0.3333, 0.4556], ["N", 0.6667, 0.6667, 0.4556], ["N", 0.8333, 1.0, 0.4556], ["N", 0.6667, 0.1667, 0.4556], ["N", 0.8333, 0.5, 0.4556], ["N", 0.0, 0.8333, 0.4556], ["N", 1.0, 0.3333, 0.4556], ["Ga", 0.1667, 0.6667, 0.4154], ["Ga", 0.3333, 1.0, 0.4154], ["Ga", 0.1667, 0.1667, 0.4154], ["Ga", 0.3333, 0.5, 0.4154], ["Ga", 0.5, 0.8333, 0.4154], ["Ga", 0.5, 0.3333, 0.4154], ["Ga", 0.6667, 0.6667, 0.4154], ["Ga", 0.8333, 1.0, 0.4154], ["Ga", 0.6667, 0.1667, 0.4154], ["Ga", 0.8333, 0.5, 0.4154], ["Ga", 0.0, 0.8333, 0.4154], ["Ga", 1.0, 0.3333, 0.4154], ["N", 0.0, 0.5, 0.4023], ["N", 0.1667, 0.8333, 0.4023], ["N", 0.0, 0.0, 0.4023], ["N", 0.1667, 0.3333, 0.4023], ["N", 0.3333, 0.6667, 0.4023], ["N", 0.3333, 0.1667, 0.4023], ["N", 0.5, 0.5, 0.4023], ["N", 0.6667, 0.8333, 0.4023], ["N", 0.5, 0.0, 0.4023], ["N", 0.6667, 0.3333, 0.4023], ["N", 0.8333, 0.6667, 0.4023], ["N", 0.8333, 0.1667, 0.4023], ["Ga", 0.0, 0.5, 0.3622], ["Ga", 0.1667, 0.8333, 0.3622], ["Ga", 0.0, 0.0, 0.3622], ["Ga", 0.1667, 0.3333, 0.3622], ["Ga", 0.3333, 0.6667, 0.3622], ["Ga", 0.3333, 0.1667, 0.3622], ["Ga", 0.5, 0.5, 0.3622], ["Ga", 0.6667, 0.8333, 0.3622], ["Ga", 0.5, 0.0, 0.3622], ["Ga", 0.6667, 0.3333, 0.3622], ["Ga", 0.8333, 0.6667, 0.3622], ["Ga", 0.8333, 0.1667, 0.3622], ["N", 0.1667, 0.6667, 0.3491], ["N", 0.3333, 1.0, 0.3491], ["N", 0.1667, 0.1667, 0.3491], ["N", 0.3333, 0.5, 0.3491], ["N", 0.5, 0.8333, 0.3491], ["N", 0.5, 0.3333, 0.3491], ["N", 0.6667, 0.6667, 0.3491], ["N", 0.8333, 1.0, 0.3491], ["N", 0.6667, 0.1667, 0.3491], ["N", 0.8333, 0.5, 0.3491], ["N", 0.0, 0.8333, 0.3491], ["N", 1.0, 0.3333, 0.3491], ["H", 0.3333, 1.0, 0.3282], ["H", 0.1667, 0.1667, 0.3282], ["H", 0.3333, 0.5, 0.3282], ["H", 0.5, 0.8333, 0.3282], ["H", 0.6667, 0.6667, 0.3282], ["H", 0.6667, 0.1667, 0.3282], ["H", 0.8333, 0.5, 0.3282], ["H", 0.0, 0.8333, 0.3282], ["H", 1.0, 0.3333, 0.3282], ["Ga", 0.0059, 0.5224, 0.0008], ["Ga", 0.1641, 0.8386, 0.9954], ["Ga", 0.9994, 0.008, 0.9989], ["Ga", 0.1657, 0.3442, 0.9996], ["Ga", 0.3387, 0.6687, 0.0011], ["Ga", 0.3241, 0.1532, 0.9994], ["Ga", 0.4967, 0.4968, 0.0018], ["Ga", 0.6704, 0.8317, 0.001], ["Ga", 0.4968, 0.9971, 0.0014], ["Ga", 0.6689, 0.3354, 0.0004], ["Ga", 0.829, 0.6709, 0.0012], ["Ga", 0.8297, 0.1684, 0.0018], ["N", 0.177, 0.6769, 0.0132], ["N", 0.3309, 0.9944, 0.0144], ["N", 0.1669, 0.1749, 0.0115], ["N", 0.3318, 0.5013, 0.0144], ["N", 0.5045, 0.8328, 0.0132], ["N", 0.4957, 0.3249, 0.0119], ["N", 0.661, 0.663, 0.0151], ["N", 0.8335, 0.0035, 0.0139], ["N", 0.6633, 0.1658, 0.0134], ["N", 0.8334, 0.5055, 0.0133], ["N", 0.0006, 0.841, 0.0116], ["N", 0.995, 0.342, 0.0122], ["Ga", 0.1688, 0.6692, 0.0531], ["Ga", 0.3323, 0.9985, 0.0534], ["Ga", 0.1669, 0.1679, 0.0525], ["Ga", 0.333, 0.5002, 0.0538], ["Ga", 0.5007, 0.8329, 0.0533], ["Ga", 0.499, 0.3313, 0.0527], ["Ga", 0.6659, 0.6662, 0.0541], ["Ga", 0.8337, 0.9999, 0.0535], ["Ga", 0.6659, 0.1661, 0.0535], ["Ga", 0.8335, 0.5007, 0.0535], ["Ga", 0.0016, 0.8351, 0.0523], ["Ga", 0.9997, 0.3348, 0.0529], ["N", 0.0, 0.5, 0.0664], ["N", 0.1667, 0.8333, 0.0664], ["N", 0.0, 0.0, 0.0664], ["N", 0.1667, 0.3333, 0.0664], ["N", 0.3333, 0.6667, 0.0664], ["N", 0.3333, 0.1667, 0.0664], ["N", 0.5, 0.5, 0.0664], ["N", 0.6667, 0.8333, 0.0664], ["N", 0.5, 0.0, 0.0664], ["N", 0.6667, 0.3333, 0.0664], ["N", 0.8333, 0.6667, 0.0664], ["N", 0.8333, 0.1667, 0.0664], ["Ga", 0.0, 0.5, 0.1065], ["Ga", 0.1667, 0.8333, 0.1065], ["Ga", 0.0, 0.0, 0.1065], ["Ga", 0.1667, 0.3333, 0.1065], ["Ga", 0.3333, 0.6667, 0.1065], ["Ga", 0.3333, 0.1667, 0.1065], ["Ga", 0.5, 0.5, 0.1065], ["Ga", 0.6667, 0.8333, 0.1065], ["Ga", 0.5, 0.0, 0.1065], ["Ga", 0.6667, 0.3333, 0.1065], ["Ga", 0.8333, 0.6667, 0.1065], ["Ga", 0.8333, 0.1667, 0.1065], ["N", 0.1667, 0.6667, 0.1196], ["N", 0.3333, 1.0, 0.1196], ["N", 0.1667, 0.1667, 0.1196], ["N", 0.3333, 0.5, 0.1196], ["N", 0.5, 0.8333, 0.1196], ["N", 0.5, 0.3333, 0.1196], ["N", 0.6667, 0.6667, 0.1196], ["N", 0.8333, 1.0, 0.1196], ["N", 0.6667, 0.1667, 0.1196], ["N", 0.8333, 0.5, 0.1196], ["N", 0.0, 0.8333, 0.1196], ["N", 1.0, 0.3333, 0.1196], ["Ga", 0.1667, 0.6667, 0.1597], ["Ga", 0.3333, 1.0, 0.1597], ["Ga", 0.1667, 0.1667, 0.1597], ["Ga", 0.3333, 0.5, 0.1597], ["Ga", 0.5, 0.8333, 0.1597], ["Ga", 0.5, 0.3333, 0.1597], ["Ga", 0.6667, 0.6667, 0.1597], ["Ga", 0.8333, 1.0, 0.1597], ["Ga", 0.6667, 0.1667, 0.1597], ["Ga", 0.8333, 0.5, 0.1597], ["Ga", 0.0, 0.8333, 0.1597], ["Ga", 1.0, 0.3333, 0.1597], ["N", 0.0, 0.5, 0.1728], ["N", 0.1667, 0.8333, 0.1728], ["N", 0.0, 0.0, 0.1728], ["N", 0.1667, 0.3333, 0.1728], ["N", 0.3333, 0.6667, 0.1728], ["N", 0.3333, 0.1667, 0.1728], ["N", 0.5, 0.5, 0.1728], ["N", 0.6667, 0.8333, 0.1728], ["N", 0.5, 0.0, 0.1728], ["N", 0.6667, 0.3333, 0.1728], ["N", 0.8333, 0.6667, 0.1728], ["N", 0.8333, 0.1667, 0.1728], ["Ga", 0.0, 0.5, 0.213], ["Ga", 0.1667, 0.8333, 0.213], ["Ga", 0.0, 0.0, 0.213], ["Ga", 0.1667, 0.3333, 0.213], ["Ga", 0.3333, 0.6667, 0.213], ["Ga", 0.3333, 0.1667, 0.213], ["Ga", 0.5, 0.5, 0.213], ["Ga", 0.6667, 0.8333, 0.213], ["Ga", 0.5, 0.0, 0.213], ["Ga", 0.6667, 0.3333, 0.213], ["Ga", 0.8333, 0.6667, 0.213], ["Ga", 0.8333, 0.1667, 0.213], ["N", 0.1667, 0.6667, 0.2261], ["N", 0.3333, 1.0, 0.2261], ["N", 0.1667, 0.1667, 0.2261], ["N", 0.3333, 0.5, 0.2261], ["N", 0.5, 0.8333, 0.2261], ["N", 0.5, 0.3333, 0.2261], ["N", 0.6667, 0.6667, 0.2261], ["N", 0.8333, 1.0, 0.2261], ["N", 0.6667, 0.1667, 0.2261], ["N", 0.8333, 0.5, 0.2261], ["N", 0.0, 0.8333, 0.2261], ["N", 1.0, 0.3333, 0.2261], ["H", 0.3333, 1.0, 0.247], ["H", 0.1667, 0.1667, 0.247], ["H", 0.3333, 0.5, 0.247], ["H", 0.5, 0.8333, 0.247], ["H", 0.6667, 0.6667, 0.247], ["H", 0.6667, 0.1667, 0.247], ["H", 0.8333, 0.5, 0.247], ["H", 0.0, 0.8333, 0.247], ["H", 1.0, 0.3333, 0.247], ["B", 0.8974, 0.0755, 0.9509], ["B", 0.97, 0.9943, 0.8179], ["O", 0.5271, 0.5365, 0.6741], ["O", 0.0206, 0.4061, 0.889], ["O", 0.8196, 0.1315, 0.9629], ["O", 0.5155, 0.8845, 0.8043], ["O", 0.1659, 0.215, 0.8846], ["B", 0.4323, 0.6942, 0.9386], ["Be", 0.423, 0.182, 0.7035], ["Be", 0.5213, 0.8249, 0.6228], ["O", 0.0307, 0.9134, 0.821], ["O", 0.4672, 0.2399, 0.8941], ["B", 0.149, 0.4572, 0.898], ["O", 0.8182, 0.2847, 0.9265], ["O", 0.1705, 0.3589, 0.611], ["B", 0.231, 0.3348, 0.8693], ["B", 0.8611, 0.7216, 0.9121], ["O", 0.4265, 0.2355, 0.7528], ["O", 0.3766, 0.7478, 0.8571], ["B", 0.2229, 0.4138, 0.6852], ["B", 0.069, 0.6835, 0.6249], ["B", 0.8033, 0.8876, 0.6185], ["O", 0.2503, 0.4536, 0.8818], ["O", 0.0483, 0.9412, 0.7258], ["O", 0.3362, 0.5621, 0.8284], ["B", 0.5335, 0.3411, 0.7681], ["B", 0.5278, 0.318, 0.87], ["O", 0.2543, 0.551, 0.7444], ["O", 0.8808, 0.8437, 0.6032], ["O", 0.9839, 0.0405, 0.9615], ["O", 0.6599, 0.9154, 0.7219], ["B", 0.7596, 0.143, 0.9345], ["B", 0.1921, 0.0067, 0.7268], ["B", 0.9967, 0.8067, 0.8026], ["O", 0.5224, 0.4313, 0.9222], ["O", 0.028, 0.5667, 0.6111], ["O", 0.4987, 0.6963, 0.6473], ["O", 0.2427, 0.0705, 0.6102], ["B", 0.4449, 0.6077, 0.6235], ["O", 0.8243, 0.8543, 0.7065], ["B", 0.8211, 0.0348, 0.8487], ["O", 0.3304, 0.7442, 0.7736], ["B", 0.3325, 0.4392, 0.8246], ["O", 0.8426, 0.1614, 0.6128], ["O", 0.0178, 0.2219, 0.6474], ["B", 0.3969, 0.8774, 0.8626], ["B", 0.565, 0.1703, 0.791], ["O", 0.3804, 0.2042, 0.9401], ["O", 0.5829, 0.0378, 0.6571], ["O", 0.7984, 0.8883, 0.7541], ["O", 0.9159, 0.7939, 0.7801], ["O", 0.694, 0.8239, 0.9639], ["O", 0.6991, 0.4225, 0.6099], ["B", 0.9714, 0.6483, 0.9452], ["B", 0.5137, 0.6505, 0.6733], ["O", 0.2731, 0.0728, 0.7056], ["O", 0.5672, 0.1889, 0.6219], ["B", 0.1116, 0.0743, 0.8857], ["B", 0.4618, 0.5052, 0.7799], ["O", 0.3173, 0.3869, 0.6987], ["O", 0.3192, 0.8984, 0.881], ["O", 0.3293, 0.6346, 0.961], ["B", 0.7397, 0.512, 0.8813], ["O", 0.7089, 0.328, 0.9643], ["O", 0.1612, 0.6236, 0.8319], ["O", 0.7896, 0.667, 0.9649], ["O", 0.7199, 0.0022, 0.8304], ["O", 0.2836, 0.8458, 0.8112], ["Be", 0.5385, 0.1396, 0.8408], ["O", 0.4567, 0.9498, 0.9655], ["O", 0.9485, 0.0526, 0.8407], ["B", 0.2886, 0.6408, 0.8404], ["O", 0.1437, 0.3899, 0.9638], ["O", 0.0378, 0.6919, 0.6513], ["B", 0.1577, 0.7271, 0.8172], ["B", 0.6547, 0.3325, 0.6318], ["B", 0.3426, 0.6345, 0.7631], ["O", 0.0339, 0.7096, 0.8081], ["B", 0.5495, 0.8492, 0.7048], ["O", 0.8181, 0.6527, 0.8881], ["O", 0.1517, 0.8207, 0.6112], ["O", 0.9226, 0.0056, 0.7927], ["O", 0.0478, 0.6741, 0.9694], ["B", 0.1809, 0.9518, 0.6244], ["O", 0.1863, 0.0103, 0.8802], ["O", 0.4563, 0.4683, 0.9659], ["O", 0.2462, 0.999, 0.7521], ["O", 0.4724, 0.8204, 0.9282], ["O", 0.3913, 0.6812, 0.6091], ["O", 0.235, 0.0206, 0.9688], ["O", 0.5059, 0.9575, 0.6132], ["B", 0.7562, 0.7563, 0.9518], ["B", 0.5908, 0.9875, 0.8234], ["O", 0.6855, 0.3638, 0.6574], ["O", 0.0081, 0.5305, 0.7282], ["O", 0.6143, 0.3071, 0.7843], ["Be", 0.1375, 0.5072, 0.7244], ["O", 0.5516, 0.4716, 0.7666], ["O", 0.7829, 0.7734, 0.9241], ["O", 0.5451, 0.1551, 0.6946], ["B", 0.8821, 0.8958, 0.7748], ["O", 0.4805, 0.6141, 0.928], ["B", 0.4585, 0.2909, 0.9189], ["O", 0.6168, 0.1359, 0.8136], ["Be", 0.643, 0.3317, 0.6872], ["O", 0.5115, 0.7173, 0.6961], ["B", 0.9547, 0.8688, 0.706], ["O", 0.3872, 0.4165, 0.8014], ["O", 0.5085, 0.9905, 0.8495], ["O", 0.4782, 0.9143, 0.6969], ["O", 0.6225, 0.0596, 0.9296], ["O", 0.6672, 0.8428, 0.6102], ["O", 0.1955, 0.5279, 0.9229], ["O", 0.6085, 0.4618, 0.8701], ["O", 0.977, 0.9968, 0.8951], ["O", 0.9809, 0.7426, 0.9263], ["O", 0.8042, 0.0481, 0.8766], ["B", 0.8817, 0.0396, 0.897], ["B", 0.9081, 0.1276, 0.6324], ["B", 0.487, 0.5041, 0.9398], ["B", 0.556, 0.0698, 0.6317], ["O", 0.5019, 0.2446, 0.847], ["B", 0.3735, 0.0979, 0.7606], ["B", 0.2937, 0.0623, 0.9431], ["O", 0.1305, 0.4367, 0.6974], ["O", 0.2751, 0.3324, 0.8434], ["O", 0.4523, 0.6171, 0.7724], ["O", 0.867, 0.9879, 0.6377], ["B", 0.7627, 0.8839, 0.7278], ["B", 0.0534, 0.812, 0.6632], ["Be", 0.8868, 0.3923, 0.8989], ["B", 0.3814, 0.8299, 0.7957], ["B", 0.2149, 0.5068, 0.9493], ["O", 0.9804, 0.7983, 0.6859], ["O", 0.237, 0.4216, 0.6563], ["B", 0.8878, 0.4694, 0.7179], ["O", 0.5021, 0.3392, 0.6966], ["O", 0.7653, 0.4063, 0.7092], ["O", 0.453, 0.0654, 0.7773], ["B", 0.8039, 0.3765, 0.9446], ["O", 0.2711, 0.9703, 0.9226], ["O", 0.1361, 0.9396, 0.6506], ["O", 0.7848, 0.421, 0.885], ["B", 0.537, 0.0404, 0.6836], ["B", 0.1396, 0.3347, 0.6379], ["O", 0.4799, 0.5183, 0.6137], ["B", 0.5165, 0.9437, 0.942], ["O", 0.9, 0.5085, 0.9372], ["B", 0.4474, 0.4208, 0.6903], ["B", 0.2629, 0.9664, 0.8945], ["O", 0.8596, 0.082, 0.9231]]}, "structure_after_r2scan": {"lattice_angstrom": [[9.567, 5.524, 0.0], [-9.567, 5.524, 0.0], [0.0, 0.0, 48.781]], "sites_fractional": [["Ga", 0.0033, 0.5066, 0.5757], ["Ga", 0.1713, 0.831, 0.5724], ["Ga", 0.9912, 0.9887, 0.5746], ["Ga", 0.1629, 0.3333, 0.575], ["Ga", 0.3385, 0.6633, 0.573], ["Ga", 0.3219, 0.1545, 0.5767], ["Ga", 0.494, 0.4948, 0.5773], ["Ga", 0.6685, 0.8347, 0.5725], ["Ga", 0.5045, 0.9998, 0.5764], ["Ga", 0.6662, 0.3381, 0.5769], ["Ga", 0.8337, 0.6676, 0.5719], ["Ga", 0.8361, 0.1706, 0.5756], ["N", 0.1737, 0.667, 0.5612], ["N", 0.3385, 0.9986, 0.5622], ["N", 0.1585, 0.1611, 0.5631], ["N", 0.3328, 0.4956, 0.5609], ["N", 0.5027, 0.8359, 0.561], ["N", 0.4905, 0.3262, 0.5641], ["N", 0.6641, 0.6628, 0.5626], ["N", 0.8336, 0.0034, 0.5608], ["N", 0.6671, 0.1701, 0.5637], ["N", 0.8354, 0.5023, 0.5614], ["N", 0.0039, 0.8302, 0.5607], ["N", 0.9987, 0.3388, 0.562], ["Ga", 0.1673, 0.6659, 0.5215], ["Ga", 0.3352, 0.0007, 0.5221], ["Ga", 0.1658, 0.1665, 0.5226], ["Ga", 0.3334, 0.499, 0.5217], ["Ga", 0.5, 0.8344, 0.5215], ["Ga", 0.4983, 0.3324, 0.5233], ["Ga", 0.6652, 0.6652, 0.5218], ["Ga", 0.834, 0.0016, 0.5215], ["Ga", 0.6668, 0.1673, 0.523], ["Ga", 0.8338, 0.4994, 0.5217], ["Ga", 0.0007, 0.8335, 0.5209], ["Ga", 0.9999, 0.3342, 0.5223], ["N", 0.0, 0.5, 0.5088], ["N", 0.1667, 0.8333, 0.5088], ["N", 0.0, 0.0, 0.5088], ["N", 0.1667, 0.3333, 0.5088], ["N", 0.3333, 0.6667, 0.5088], ["N", 0.3333, 0.1667, 0.5088], ["N", 0.5, 0.5, 0.5088], ["N", 0.6667, 0.8333, 0.5088], ["N", 0.5, 0.0, 0.5088], ["N", 0.6667, 0.3333, 0.5088], ["N", 0.8333, 0.6667, 0.5088], ["N", 0.8333, 0.1667, 0.5088], ["Ga", 0.0, 0.5, 0.4687], ["Ga", 0.1667, 0.8333, 0.4687], ["Ga", 0.0, 0.0, 0.4687], ["Ga", 0.1667, 0.3333, 0.4687], ["Ga", 0.3333, 0.6667, 0.4687], ["Ga", 0.3333, 0.1667, 0.4687], ["Ga", 0.5, 0.5, 0.4687], ["Ga", 0.6667, 0.8333, 0.4687], ["Ga", 0.5, 0.0, 0.4687], ["Ga", 0.6667, 0.3333, 0.4687], ["Ga", 0.8333, 0.6667, 0.4687], ["Ga", 0.8333, 0.1667, 0.4687], ["N", 0.1667, 0.6667, 0.4556], ["N", 0.3333, 1.0, 0.4556], ["N", 0.1667, 0.1667, 0.4556], ["N", 0.3333, 0.5, 0.4556], ["N", 0.5, 0.8333, 0.4556], ["N", 0.5, 0.3333, 0.4556], ["N", 0.6667, 0.6667, 0.4556], ["N", 0.8333, 1.0, 0.4556], ["N", 0.6667, 0.1667, 0.4556], ["N", 0.8333, 0.5, 0.4556], ["N", 0.0, 0.8333, 0.4556], ["N", 1.0, 0.3333, 0.4556], ["Ga", 0.1667, 0.6667, 0.4154], ["Ga", 0.3333, 1.0, 0.4154], ["Ga", 0.1667, 0.1667, 0.4154], ["Ga", 0.3333, 0.5, 0.4154], ["Ga", 0.5, 0.8333, 0.4154], ["Ga", 0.5, 0.3333, 0.4154], ["Ga", 0.6667, 0.6667, 0.4154], ["Ga", 0.8333, 1.0, 0.4154], ["Ga", 0.6667, 0.1667, 0.4154], ["Ga", 0.8333, 0.5, 0.4154], ["Ga", 0.0, 0.8333, 0.4154], ["Ga", 1.0, 0.3333, 0.4154], ["N", 0.0, 0.5, 0.4023], ["N", 0.1667, 0.8333, 0.4023], ["N", 0.0, 0.0, 0.4023], ["N", 0.1667, 0.3333, 0.4023], ["N", 0.3333, 0.6667, 0.4023], ["N", 0.3333, 0.1667, 0.4023], ["N", 0.5, 0.5, 0.4023], ["N", 0.6667, 0.8333, 0.4023], ["N", 0.5, 0.0, 0.4023], ["N", 0.6667, 0.3333, 0.4023], ["N", 0.8333, 0.6667, 0.4023], ["N", 0.8333, 0.1667, 0.4023], ["Ga", 0.0, 0.5, 0.3622], ["Ga", 0.1667, 0.8333, 0.3622], ["Ga", 0.0, 0.0, 0.3622], ["Ga", 0.1667, 0.3333, 0.3622], ["Ga", 0.3333, 0.6667, 0.3622], ["Ga", 0.3333, 0.1667, 0.3622], ["Ga", 0.5, 0.5, 0.3622], ["Ga", 0.6667, 0.8333, 0.3622], ["Ga", 0.5, 0.0, 0.3622], ["Ga", 0.6667, 0.3333, 0.3622], ["Ga", 0.8333, 0.6667, 0.3622], ["Ga", 0.8333, 0.1667, 0.3622], ["N", 0.1667, 0.6667, 0.3491], ["N", 0.3333, 1.0, 0.3491], ["N", 0.1667, 0.1667, 0.3491], ["N", 0.3333, 0.5, 0.3491], ["N", 0.5, 0.8333, 0.3491], ["N", 0.5, 0.3333, 0.3491], ["N", 0.6667, 0.6667, 0.3491], ["N", 0.8333, 1.0, 0.3491], ["N", 0.6667, 0.1667, 0.3491], ["N", 0.8333, 0.5, 0.3491], ["N", 0.0, 0.8333, 0.3491], ["N", 1.0, 0.3333, 0.3491], ["H", 0.3333, 1.0, 0.3282], ["H", 0.1667, 0.1667, 0.3282], ["H", 0.3333, 0.5, 0.3282], ["H", 0.5, 0.8333, 0.3282], ["H", 0.6667, 0.6667, 0.3282], ["H", 0.6667, 0.1667, 0.3282], ["H", 0.8333, 0.5, 0.3282], ["H", 0.0, 0.8333, 0.3282], ["H", 1.0, 0.3333, 0.3282], ["Ga", 0.0048, 0.5236, 0.9997], ["Ga", 0.1604, 0.8338, 0.9955], ["Ga", 0.9989, 0.0059, 0.9987], ["Ga", 0.1647, 0.3415, 0.9993], ["Ga", 0.3372, 0.6674, 0.0006], ["Ga", 0.3204, 0.1479, 0.9995], ["Ga", 0.4989, 0.4956, 0.0006], ["Ga", 0.6717, 0.8298, 0.0007], ["Ga", 0.4967, 0.9956, 0.0018], ["Ga", 0.6643, 0.3315, 0.0005], ["Ga", 0.8318, 0.6709, 0.0027], ["Ga", 0.8302, 0.1676, 0.0013], ["N", 0.1772, 0.6747, 0.0134], ["N", 0.3319, 0.9935, 0.0148], ["N", 0.1663, 0.1731, 0.0116], ["N", 0.3343, 0.5001, 0.0132], ["N", 0.505, 0.8303, 0.0129], ["N", 0.4923, 0.3227, 0.0119], ["N", 0.6626, 0.6616, 0.0149], ["N", 0.8327, 0.0028, 0.0137], ["N", 0.6641, 0.1641, 0.0136], ["N", 0.8303, 0.5014, 0.0134], ["N", 0.0006, 0.841, 0.0129], ["N", 0.9956, 0.3419, 0.0116], ["Ga", 0.1687, 0.6691, 0.053], ["Ga", 0.3325, 0.9986, 0.0535], ["Ga", 0.1669, 0.1677, 0.0524], ["Ga", 0.3335, 0.5001, 0.0531], ["Ga", 0.5007, 0.8325, 0.0531], ["Ga", 0.4983, 0.331, 0.0525], ["Ga", 0.6659, 0.6661, 0.0539], ["Ga", 0.8335, 0.9999, 0.0533], ["Ga", 0.6661, 0.166, 0.0534], ["Ga", 0.8331, 0.5, 0.0534], ["Ga", 0.0019, 0.8356, 0.0527], ["Ga", 0.9995, 0.3351, 0.0525], ["N", 0.0, 0.5, 0.0664], ["N", 0.1667, 0.8333, 0.0664], ["N", 0.0, 0.0, 0.0664], ["N", 0.1667, 0.3333, 0.0664], ["N", 0.3333, 0.6667, 0.0664], ["N", 0.3333, 0.1667, 0.0664], ["N", 0.5, 0.5, 0.0664], ["N", 0.6667, 0.8333, 0.0664], ["N", 0.5, 0.0, 0.0664], ["N", 0.6667, 0.3333, 0.0664], ["N", 0.8333, 0.6667, 0.0664], ["N", 0.8333, 0.1667, 0.0664], ["Ga", 0.0, 0.5, 0.1065], ["Ga", 0.1667, 0.8333, 0.1065], ["Ga", 0.0, 0.0, 0.1065], ["Ga", 0.1667, 0.3333, 0.1065], ["Ga", 0.3333, 0.6667, 0.1065], ["Ga", 0.3333, 0.1667, 0.1065], ["Ga", 0.5, 0.5, 0.1065], ["Ga", 0.6667, 0.8333, 0.1065], ["Ga", 0.5, 0.0, 0.1065], ["Ga", 0.6667, 0.3333, 0.1065], ["Ga", 0.8333, 0.6667, 0.1065], ["Ga", 0.8333, 0.1667, 0.1065], ["N", 0.1667, 0.6667, 0.1196], ["N", 0.3333, 1.0, 0.1196], ["N", 0.1667, 0.1667, 0.1196], ["N", 0.3333, 0.5, 0.1196], ["N", 0.5, 0.8333, 0.1196], ["N", 0.5, 0.3333, 0.1196], ["N", 0.6667, 0.6667, 0.1196], ["N", 0.8333, 1.0, 0.1196], ["N", 0.6667, 0.1667, 0.1196], ["N", 0.8333, 0.5, 0.1196], ["N", 0.0, 0.8333, 0.1196], ["N", 1.0, 0.3333, 0.1196], ["Ga", 0.1667, 0.6667, 0.1597], ["Ga", 0.3333, 1.0, 0.1597], ["Ga", 0.1667, 0.1667, 0.1597], ["Ga", 0.3333, 0.5, 0.1597], ["Ga", 0.5, 0.8333, 0.1597], ["Ga", 0.5, 0.3333, 0.1597], ["Ga", 0.6667, 0.6667, 0.1597], ["Ga", 0.8333, 1.0, 0.1597], ["Ga", 0.6667, 0.1667, 0.1597], ["Ga", 0.8333, 0.5, 0.1597], ["Ga", 0.0, 0.8333, 0.1597], ["Ga", 1.0, 0.3333, 0.1597], ["N", 0.0, 0.5, 0.1728], ["N", 0.1667, 0.8333, 0.1728], ["N", 0.0, 0.0, 0.1728], ["N", 0.1667, 0.3333, 0.1728], ["N", 0.3333, 0.6667, 0.1728], ["N", 0.3333, 0.1667, 0.1728], ["N", 0.5, 0.5, 0.1728], ["N", 0.6667, 0.8333, 0.1728], ["N", 0.5, 0.0, 0.1728], ["N", 0.6667, 0.3333, 0.1728], ["N", 0.8333, 0.6667, 0.1728], ["N", 0.8333, 0.1667, 0.1728], ["Ga", 0.0, 0.5, 0.213], ["Ga", 0.1667, 0.8333, 0.213], ["Ga", 0.0, 0.0, 0.213], ["Ga", 0.1667, 0.3333, 0.213], ["Ga", 0.3333, 0.6667, 0.213], ["Ga", 0.3333, 0.1667, 0.213], ["Ga", 0.5, 0.5, 0.213], ["Ga", 0.6667, 0.8333, 0.213], ["Ga", 0.5, 0.0, 0.213], ["Ga", 0.6667, 0.3333, 0.213], ["Ga", 0.8333, 0.6667, 0.213], ["Ga", 0.8333, 0.1667, 0.213], ["N", 0.1667, 0.6667, 0.2261], ["N", 0.3333, 1.0, 0.2261], ["N", 0.1667, 0.1667, 0.2261], ["N", 0.3333, 0.5, 0.2261], ["N", 0.5, 0.8333, 0.2261], ["N", 0.5, 0.3333, 0.2261], ["N", 0.6667, 0.6667, 0.2261], ["N", 0.8333, 1.0, 0.2261], ["N", 0.6667, 0.1667, 0.2261], ["N", 0.8333, 0.5, 0.2261], ["N", 0.0, 0.8333, 0.2261], ["N", 1.0, 0.3333, 0.2261], ["H", 0.3333, 1.0, 0.247], ["H", 0.1667, 0.1667, 0.247], ["H", 0.3333, 0.5, 0.247], ["H", 0.5, 0.8333, 0.247], ["H", 0.6667, 0.6667, 0.247], ["H", 0.6667, 0.1667, 0.247], ["H", 0.8333, 0.5, 0.247], ["H", 0.0, 0.8333, 0.247], ["H", 1.0, 0.3333, 0.247], ["B", 0.9001, 0.0782, 0.9491], ["B", 0.9624, 0.9402, 0.8188], ["O", 0.5271, 0.5682, 0.6827], ["O", 0.0156, 0.3462, 0.8933], ["O", 0.8187, 0.1344, 0.9615], ["O", 0.5281, 0.8726, 0.8061], ["O", 0.1838, 0.2021, 0.8856], ["B", 0.4286, 0.695, 0.9383], ["Be", 0.4112, 0.1954, 0.7098], ["Be", 0.5226, 0.829, 0.6239], ["O", 0.031, 0.8675, 0.8237], ["O", 0.4796, 0.2257, 0.902], ["B", 0.149, 0.429, 0.8986], ["O", 0.8088, 0.291, 0.9271], ["O", 0.1714, 0.3675, 0.6107], ["B", 0.2448, 0.3211, 0.8702], ["B", 0.8783, 0.7322, 0.911], ["O", 0.4487, 0.2008, 0.7465], ["O", 0.4047, 0.7397, 0.8619], ["B", 0.2163, 0.443, 0.6841], ["B", 0.0641, 0.6887, 0.6249], ["B", 0.8091, 0.912, 0.6203], ["O", 0.2522, 0.4381, 0.8814], ["O", 0.0471, 0.9097, 0.7296], ["O", 0.3904, 0.5612, 0.8335], ["B", 0.529, 0.3117, 0.7648], ["B", 0.5599, 0.3104, 0.8799], ["O", 0.2364, 0.5385, 0.746], ["O", 0.8943, 0.8782, 0.6056], ["O", 0.9841, 0.0463, 0.9622], ["O", 0.6451, 0.8647, 0.7336], ["B", 0.7492, 0.1539, 0.9374], ["B", 0.191, 0.9889, 0.7277], ["B", 0.9964, 0.7504, 0.8082], ["O", 0.4304, 0.3921, 0.9202], ["O", 0.0231, 0.5721, 0.6109], ["O", 0.5066, 0.7021, 0.6471], ["O", 0.2447, 0.0756, 0.6105], ["B", 0.4478, 0.611, 0.6241], ["O", 0.8256, 0.8518, 0.7112], ["B", 0.8364, 0.0211, 0.8477], ["O", 0.3406, 0.7306, 0.7758], ["B", 0.3606, 0.43, 0.8269], ["O", 0.8492, 0.1758, 0.6126], ["O", 0.02, 0.2429, 0.6483], ["B", 0.4192, 0.8681, 0.8657], ["B", 0.5619, 0.1518, 0.7922], ["O", 0.3551, 0.182, 0.9443], ["O", 0.5647, 0.0316, 0.6606], ["O", 0.7731, 0.7773, 0.7573], ["O", 0.9037, 0.7161, 0.7868], ["O", 0.6997, 0.8171, 0.9639], ["O", 0.694, 0.4222, 0.61], ["B", 0.9399, 0.6557, 0.9498], ["B", 0.521, 0.6811, 0.6751], ["O", 0.2579, 0.0806, 0.708], ["O", 0.5681, 0.1926, 0.6249], ["B", 0.1252, 0.0607, 0.8865], ["B", 0.4535, 0.4755, 0.7787], ["O", 0.2988, 0.4018, 0.698], ["O", 0.3407, 0.8915, 0.8838], ["O", 0.3237, 0.6328, 0.9603], ["B", 0.7822, 0.5243, 0.8836], ["O", 0.6827, 0.3055, 0.9642], ["O", 0.1963, 0.5971, 0.8361], ["O", 0.8299, 0.6925, 0.965], ["O", 0.7389, 0.0039, 0.8295], ["O", 0.2942, 0.8191, 0.8154], ["Be", 0.5602, 0.1319, 0.8445], ["O", 0.4539, 0.9502, 0.9661], ["O", 0.9549, 0.0182, 0.8398], ["B", 0.3283, 0.6286, 0.845], ["O", 0.1497, 0.3854, 0.9632], ["O", 0.0279, 0.6963, 0.6509], ["B", 0.1766, 0.6941, 0.8223], ["B", 0.6444, 0.3398, 0.6332], ["B", 0.3347, 0.6144, 0.764], ["O", 0.0463, 0.6645, 0.8151], ["B", 0.5808, 0.8796, 0.7112], ["O", 0.8465, 0.6693, 0.8862], ["O", 0.1515, 0.8257, 0.6116], ["O", 0.8973, 0.9264, 0.7942], ["O", 0.0384, 0.6684, 0.9711], ["B", 0.18, 0.9574, 0.6247], ["O", 0.2005, 0.996, 0.8817], ["O", 0.5136, 0.4894, 0.964], ["O", 0.2617, 0.9653, 0.7492], ["O", 0.4724, 0.8232, 0.9286], ["O", 0.3946, 0.6843, 0.6095], ["O", 0.2122, 0.993, 0.9703], ["O", 0.5042, 0.9614, 0.6154], ["B", 0.7679, 0.76, 0.9508], ["B", 0.6045, 0.9788, 0.8246], ["O", 0.6617, 0.3844, 0.6582], ["O", 0.9738, 0.4868, 0.734], ["O", 0.5978, 0.2859, 0.7854], ["Be", 0.12, 0.5022, 0.7264], ["O", 0.5258, 0.4312, 0.7621], ["O", 0.7842, 0.7666, 0.9232], ["O", 0.5256, 0.1701, 0.6933], ["B", 0.86, 0.8078, 0.7789], ["O", 0.4771, 0.6157, 0.9283], ["B", 0.4247, 0.2672, 0.9222], ["O", 0.617, 0.1242, 0.8149], ["Be", 0.6188, 0.3435, 0.6881], ["O", 0.5251, 0.781, 0.6912], ["B", 0.9528, 0.8601, 0.709], ["O", 0.3996, 0.3993, 0.8025], ["O", 0.5273, 0.9804, 0.8517], ["O", 0.5649, 0.994, 0.7091], ["O", 0.6196, 0.0621, 0.9303], ["O", 0.6723, 0.8576, 0.6108], ["O", 0.1955, 0.518, 0.9217], ["O", 0.6382, 0.4525, 0.8835], ["O", 0.9902, 0.9864, 0.8956], ["O", 0.9872, 0.7454, 0.927], ["O", 0.8236, 0.042, 0.8754], ["B", 0.8974, 0.0344, 0.8968], ["B", 0.9093, 0.1451, 0.6338], ["B", 0.4735, 0.4978, 0.9384], ["B", 0.5485, 0.0706, 0.635], ["O", 0.558, 0.2496, 0.8564], ["B", 0.3882, 0.0643, 0.7574], ["B", 0.2789, 0.0373, 0.9453], ["O", 0.1298, 0.4757, 0.696], ["O", 0.2968, 0.3203, 0.845], ["O", 0.4378, 0.5831, 0.7713], ["O", 0.8582, 0.0059, 0.6411], ["B", 0.7491, 0.8322, 0.7347], ["B", 0.0468, 0.8175, 0.6632], ["Be", 0.8955, 0.369, 0.8981], ["B", 0.3922, 0.8118, 0.7984], ["B", 0.2134, 0.5019, 0.9483], ["O", 0.9758, 0.8056, 0.6858], ["O", 0.2345, 0.4514, 0.6552], ["B", 0.8612, 0.4488, 0.7214], ["O", 0.4837, 0.3536, 0.7002], ["O", 0.7459, 0.4094, 0.7101], ["O", 0.4584, 0.0418, 0.7779], ["B", 0.7807, 0.3766, 0.9453], ["O", 0.2754, 0.954, 0.9248], ["O", 0.1322, 0.9449, 0.6506], ["O", 0.8542, 0.457, 0.883], ["B", 0.5511, 0.0668, 0.6878], ["B", 0.1399, 0.3541, 0.6377], ["O", 0.4809, 0.5197, 0.6143], ["B", 0.5126, 0.9448, 0.9425], ["O", 0.8615, 0.512, 0.9414], ["B", 0.4345, 0.4394, 0.6939], ["B", 0.2742, 0.951, 0.8965], ["O", 0.8696, 0.0764, 0.9218]]}, "definitions": "The barrier for holes is the channel's valence edge less the insulator's, and that for electrons is the insulator's conduction edge less the channel's. By our own rule, the glass's valence edge passes over one filled level for every 20 anions, which in oxides usually puts it 0.2 to 0.7 eV under the highest, and with nitrogen can put it further. Its conduction edge passes over up to as many empty levels that are spread over fewer than ten atoms.", "run_times": ["r²SCAN and HSE06 on the channel's crystal (4 atoms): 11 s on 16 vCPUs (Intel Xeon).", "melt, quench and vibrations of the glass with PET-MAD, 6 runs (130 atoms): 5,224 to 5,422 s each on 4 vCPUs (AMD EPYC).", "r²SCAN relaxation of the glass in the DFT code, 6 runs (130 atoms): 311 to 1,021 s each on 16 vCPUs (AMD EPYC, Intel Xeon).", "levels of the glass in the DFT code, once with HSE06 and twice with dielectric-dependent PBE0, 6 runs (130 atoms): 217 to 581 s each on 16 vCPUs (AMD EPYC, Intel Xeon).", "melt and quench of the insulator on the channel with PET-MAD, 10 runs (319 atoms): 1,572 to 3,678 s each on 16 vCPUs (AMD EPYC).", "r²SCAN relaxation of the stack in the DFT code, 10 runs (409 atoms): 523 to 881 s each on 16 vCPUs (AMD EPYC, Intel Xeon)."]}